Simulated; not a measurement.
{"formula": "Rb3LaBr6", "space_group": "P2_1/c", "property": "relaxed structure and formation energy", "method": {"name": "r²SCAN+rVV10", "program": "dft"}, "notes": ["A learned potential took the relaxation's first steps, and DFT finished it. No distortion of lower symmetry was looked for, except any that an order of spins or orbitals brings, so the crystal may be unstable against one.", "The hull is built from a list of measured and predicted phases of these elements, in the same method. Most of those were relaxed by a learned potential and then loosely by DFT, which in a few left the potential's cell as it was.", "A label such as Rb1 counts that element's sites, in the structure's order.", "The formation energy is relative to bcc Rb, double hcp La and solid Br₂.", "The gap of a halide in r²SCAN+rVV10 is typically 25 to 35% too narrow, by our tests."], "structure": {"cell": {"a": 7.918, "b": 8.779, "c": 13.469, "beta": 122.23}, "sites": [["Rb", "2a", 0, 0, 0], ["Rb", "4e", 0.2041, 0.0892, 0.7427], ["La", "2d", 0.5, 0, 0.5], ["Br", "4e", 0.1411, 0.1704, 0.4452], ["Br", "4e", 0.2636, 0.7163, 0.4212], ["Br", "4e", 0.4086, 0.0632, 0.2626]], "relaxed_in": "r²SCAN+rVV10", "before_relaxation": {"source": "a calculated one from the Alexandria database", "space_group": "P2_1/c", "cell": {"a": 8.276, "b": 8.819, "c": 14.195, "beta": 123.84}, "sites": [["Rb", "2a", 0, 0, 0], ["Rb", "4e", 0.2107, 0.0757, 0.741], ["La", "2d", 0.5, 0, 0.5], ["Br", "4e", 0.1563, 0.1801, 0.442], ["Br", "4e", 0.2526, 0.724, 0.4206], ["Br", "4e", 0.4052, 0.0602, 0.2697]]}}, "values": {"formation_energy_eV_per_atom": -2.106, "energy_above_hull_meV_per_atom": 47, "cohesive_energy_eV_per_atom": 3.67, "band_gap_eV": 4.63, "gap_is_direct": true, "least_direct_gap_eV": 4.63, "density_g_per_cm3": 3.67, "volume_Å3_per_atom": 39.6, "magnetic_order": "none", "dimensions_of_bonding": 3, "is_polar": false, "nearest_neighbours_Å": {"La–Br": 2.93, "Rb–Br": 3.32}, "neighbours": {"Rb1": "6 Br (2 at 3.32, 2 at 3.33 and 2 at 3.38 Å) [RbBr₆ octahedron, angles 81 to 99°]", "Rb2": "7 Br at 3.38 to 3.83 Å [1 more Br at 4.38 Å]", "La": "6 Br (2 at 2.93, 2 at 2.94 and 2 at 2.95 Å) [LaBr₆ octahedron]", "Br1": "1 La at 2.94 Å and 4 Rb at 3.32 to 3.83 Å", "Br2": "1 La at 2.95 Å and 3 Rb (1 at 3.38, 1 at 3.46 and 1 at 3.58 Å)", "Br3": "1 La at 2.93 Å and 3 Rb (1 at 3.33, 1 at 3.38 and 1 at 3.40 Å)"}, "lowest_mixture_of_other_formulas": [{"formula": "Rb2LaBr5", "space_group": "Pnma", "share_of_atoms": 0.8, "formation_energy_eV_per_atom": -2.195, "structure_is_from": "the Materials Project"}, {"formula": "RbBr", "space_group": "Pm-3m", "share_of_atoms": 0.2, "formation_energy_eV_per_atom": -1.985, "structure_is_from": "the Materials Project"}], "energy_above_that_mixture_meV_per_atom": 47}, "notes_on_the_results": {"notes": ["Another structure of this formula, one from the Materials Project in space group P2_1/c too but with its atoms arranged differently, lies 11 meV per atom below the crystal. That structure has a formation energy of −2.117 eV per atom and 38.7 Å³ per atom, and is listed with 40 atoms in its primitive cell. On its own mesh of k-points, that structure's gap is 4.5 eV in r²SCAN+rVV10.", "The RbBr in the mixture lies 3 meV per atom below its usual form, which is in space group Fm-3m (COD 9009737).", "No moments survive from a start with parallel spins.", "The band gap is direct, at the zone-boundary point k = (0.5, 0, 0). The valence bands are as high at the zone-boundary point k = (0, 0.5, 0.5), to within 0.01 eV. The conduction bands are as low at the zone-boundary point k = (0.5, 0.5, 0), to within 0.01 eV. Here k is in the reciprocal axes of the conventional cell."], "on_the_method": {"known_error": "On compounds with a large volume per atom in our tests, it missed measured formation enthalpies by 0.06 eV per atom and volumes by 1.7% on average. Its competing phases and elements may have used any of our builds. Put on one zero, their energies agreed within 0.13 meV per atom in nine of ten, but about one magnetic run in fifty ended in another state."}}, "run_times": {"relaxation_and_ground_state": ["The learned potential PET-MAD, first guess at the structure, which DFT may not use (20 atoms): 9 s on 4 vCPUs (AMD EPYC).", "r²SCAN+rVV10 single point (20 atoms, 12 k-points, spin-polarised): 13 s on 16 vCPUs (Intel Xeon).", "r²SCAN+rVV10 relaxation, 2 runs (20 atoms): 14 s (12 k-points, 6 steps) and 27 s (60 k-points, 2 steps) on 16 vCPUs (Intel Xeon).", "r²SCAN+rVV10 single point with band energies, 2 runs (20 atoms, 12 k-points): 31 s (bands at 56 k-points) and 48 s (bands at 57 k-points) on 16 vCPUs (Intel Xeon).", "Together these used 36 vCPU-minutes."]}}